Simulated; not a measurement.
{"formula": "CsCeIn2Cl6", "space_group": "R3", "property": "electric field gradients and quadrupole couplings", "method": {"name": "r²SCAN+U (U = 1 eV on Ce)", "program": "dft", "known_error": "In our tests on 74 crystals, none a known magnet or with a U, 83 quadrupole couplings lay typically 10% from the measured ones, but small ones can be far off, and in four salts with nearly degenerate d orbitals Fe's Mössbauer splittings were mostly 1.6 to 3 times too large."}, "notes": ["The gradients are for atoms at rest. Vzz is the tensor's principal value of largest size. A coupling is the size of eQVzz/h, for the isotope's tabulated quadrupole moment Q (Stone, IAEA, INDC(NDS)-0833, 2021). A site's number counts its element's sites in the structure's order.", "Spin–orbit coupling is left out, which can move the gradients at and beside Ce and In. In our tests it moved some heavy elements' by next to nothing, and Bi's in Bi₂Se₃ by over half.", "The gradients are those of the magnetic state, whose order, uneven filling of the orbitals or slight distortion can give a site a gradient or an asymmetry that the structure's symmetry forbids. Where it makes a site's atoms differ, the largest is given. An NQR line leaves out the hyperfine field of that order, which would split it.", "The remaining notes are on the crystal's structure and ground state.", "In our tests on UO₂, CeO₂ and CeF₃, the gap in r²SCAN+U was about 1 to 3 eV too narrow (against the measured gaps in Chen and Kaltsoyannis, J. Phys. Chem. C 126, 11426, 2022; Lukens et al., Chemical Science, 2023; and Itoh et al., Journal of Luminescence, 2009).", "r²SCAN+U can choose the wrong magnetic order, or give one to a crystal that really has none."], "caution": "Some of these results are doubtful; see the notes after them.", "values": {"sites": {"Cs": {"Vzz_1e21_V_per_m2": 5.46, "asymmetry": 0.0, "isotope": "133Cs", "quadrupole_coupling_size_MHz": 0.453, "highest_NQR_line_MHz": 0.097}, "Ce": {"Vzz_1e21_V_per_m2": null}, "In1": {"Vzz_1e21_V_per_m2": -3.51, "asymmetry": 0.0, "isotope": "115In", "quadrupole_coupling_size_MHz": 65.5, "highest_NQR_line_MHz": 10.9}, "In2": {"Vzz_1e21_V_per_m2": 1.42, "asymmetry": 0.0, "isotope": "115In", "quadrupole_coupling_size_MHz": 26.6, "highest_NQR_line_MHz": 4.43}, "Cl1": {"Vzz_1e21_V_per_m2": 2.04, "asymmetry": 0.95, "Vzz_axis": "towards a neighbouring Ce", "isotope": "35Cl", "quadrupole_coupling_size_MHz": 4.03, "highest_NQR_line_MHz": 2.3}, "Cl2": {"Vzz_1e21_V_per_m2": -3.13, "asymmetry": 0.67, "Vzz_axis": "at right angles to c", "isotope": "35Cl", "quadrupole_coupling_size_MHz": 6.18, "highest_NQR_line_MHz": 3.32}}}, "structure": {"cell": {"a": 8.114, "c": 19.482}, "sites": [["Cs", "3a", 0, 0, 0], ["Ce", "3a", 0, 0, 0.4753], ["In", "3a", 0, 0, 0.2652], ["In", "3a", 0, 0, 0.7783], ["Cl", "9b", 0.0146, 0.6152, 0.2107], ["Cl", "9b", 0.0369, 0.2728, 0.3783]], "relaxed_in": "r²SCAN+U (U = 1 eV on Ce)", "starting_structure": "a calculated one from the Alexandria database"}, "ground_state": {"method": "r²SCAN+U", "program": "dft", "energy_above_hull_meV_per_atom": 59, "magnetic_order": "ferromagnetic", "kind_of_order_is_decided_in_this_method": false}, "notes_on_the_results": {"notes": ["In 10²¹ V/m², Vzz comes out as +0.18 (asymmetry 0.00) at Ce. That isn't given as a value, since the f shell may be partly filled, and this calculation can't be relied on for which of its orbitals are filled.", "By Löwdin's projections, Cl1's p orbital along the axis of Vzz holds 1.78 electrons, and the two across it 1.85 each on average; Cl2's p orbital along the axis of Vzz holds 1.86 electrons, and the two across it 1.79 each on average. These counts move charge from anions to cations, so they compare only between sites with like neighbours, and to about 0.03 electron. In our tests an imbalance of under 0.2 electron followed the gradient poorly.", "Where the asymmetry is near 1, Vzz's sign and axis say little.", "The remaining notes are on the crystal's structure and ground state.", "The magnetic order is undecided, since the lowest states are too close to rank with confidence. The spins lie 8.0 Å or more apart and hardly couple, so they would be paramagnetic at all but the lowest temperatures.", "The electrons with a U may settle in several states, and this is the lowest that a search found in this cell."]}, "run_times": {"this_property": ["r²SCAN+U single point with electric field gradients (10 atoms, 128 k-points, spin-polarised): 59 s on 16 vCPUs (Intel Xeon).", "r²SCAN+U single point (10 atoms, 128 k-points, spin-polarised): 70 s on 16 vCPUs (Intel Xeon).", "Together these used 34 vCPU-minutes."]}}